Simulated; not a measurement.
{"formula": "KMgPuBr6", "space_group": "P-31c", "property": "orbital make-up of the electronic states", "method": {"name": "r²SCAN+U (U = 1 eV on Pu), with Löwdin's projections of the states", "program": "dft", "known_error": "We haven't tested it with a U on an f shell, and without a U another choice of orbitals often changes a share by 10 to 60% of itself, and typically moves a centre by 0.1 eV, or by 0.3 for an early metal's d and 0.7 for a metal's p."}, "notes": ["The DFT code projects the states on free atoms' orbitals, made orthogonal by Löwdin's method, and our own script averages over energy, so counts and shares are approximate.", "A shell's centre is the mean energy of the middle 80% of its filled states, over all its element's atoms, and its marks are the means around their 10% and 90% points. Its count includes its share of the bonds, so a formally empty shell has one too.", "Energies are from the valence-band top, and states are counted down to −12 eV, or −17 for K 3p, Pu 6d and Br 4p. A shell may have gaps between its marks, so its centre is a mean and needn't be a level. Weight in a distant band can pull a mark far out, and the centre too.", "The U lowers the filled states of the shell that it acts on and raises the empty ones, so these figures depend on its size.", "In reality the 5f states of Pu are much changed by spin–orbit coupling and by correlation, which are left out, so their figures are only a rough guide.", "The shares of the highest filled and the lowest empty state are means over any states that are degenerate with them. Those within 0.3 eV can differ, since a flatter band nearby can outweigh that state.", "The rest of the states lies in shells that aren't named, such as most elements' outer s, or in no orbital, as between the atoms. Most metals' empty p shells aren't projected on, so their neighbours' counts and shares take in part of that weight.", "The d shell of Pu is wide enough to take in part of the neighbours' states, so its weight in the filled states can be too high.", "These states are calculated without spin–orbit coupling, which would split Br 4p.", "The remaining notes are on the crystal's structure and ground state.", "With spin–orbit coupling a gap in r²SCAN+U is usually too narrow, so it needn't be nearer the real one than the gap without.", "r²SCAN+U can choose the wrong magnetic order, or give one to a crystal that really has none."], "caution": "The crystal's structure or ground state is in some doubt; see the notes after the results.", "structure": {"cell": {"a": 7.239, "c": 14.138}, "sites": [["K", "2b", 0, 0, 0], ["Mg", "2c", "1/3", "2/3", 0.25], ["Pu", "2d", "2/3", "1/3", 0.25], ["Br", "12i", 0.0209, 0.3762, 0.1387]], "relaxed_in": "r²SCAN+U (U = 1 eV on Pu)", "starting_structure": "a calculated one from the Alexandria database"}, "values": {"filled_shells": {"K 3p": {"electrons_per_atom": 6.0, "centre_eV": -12.76, "lower_mark_eV": -12.8, "upper_mark_eV": -12.7}, "Pu 6d": {"electrons_per_atom": 1.8, "centre_eV": null, "lower_mark_eV": null, "upper_mark_eV": -1.7}, "Pu 5f": {"electrons_per_atom": 5.2, "centre_eV": -0.58, "lower_mark_eV": -1.9, "upper_mark_eV": 0.0}, "Br 4p": {"electrons_per_atom": 5.5, "centre_eV": -2.05, "lower_mark_eV": -3.2, "upper_mark_eV": -1.2}}, "shares_within_0.3_eV_of_the_valence_band_top_percent": {"Pu 5f": 87, "Br 4p": 12, "the rest": 1}, "shares_within_0.3_eV_of_the_conduction_band_bottom_percent": {"Pu 5f": 92, "Br 4p": 6, "the rest": 1}, "shares_of_the_highest_filled_state_percent": {"Pu 5f": 87, "Br 4p": 12, "the rest": 1}, "shares_of_the_lowest_empty_state_percent": {"Pu 5f": 94, "Br 4p": 4, "Pu 6d": 1, "the rest": 1}, "other_spins_edge_below_the_valence_band_top_eV": 1.09, "other_spins_edge_above_the_conduction_band_bottom_eV": 1.72, "top_and_bottom_have_opposite_spins": false}, "ground_state": {"method": "r²SCAN+U", "program": "dft", "energy_above_hull_meV_per_atom": 21, "magnetic_order": "ferromagnetic", "kind_of_order_is_decided_in_this_method": false}, "notes_on_the_results": {"notes": ["Part of Pu 6d lies far down, among the s bands, which pull its lower mark down to −14.3 eV, and can pull its centre too, which comes out at −4.80 eV, so neither is given as a value.", "The highest energy at which K 3p holds most of the states is −12.69 eV, and the next band begins 8.75 eV above that.", "The remaining notes are on the crystal's structure and ground state.", "The ground state's moments on plutonium are the spins alone, without the orbital moments that spin–orbit coupling brings. The real moments on plutonium, and their order, may be quite different, or they may vanish.", "The magnetic order is undecided, since the lowest states are too close to rank with confidence. The spins lie 7.2 Å or more apart and hardly couple, so they would be paramagnetic at all but the lowest temperatures.", "An order of the f orbitals shifts atoms by up to 0.02 Å, which is averaged out in the structure that is given.", "The electrons with a U may settle in several states, and this is the lowest that a search found in this cell."]}, "run_times": {"this_property": ["r²SCAN+U single point with density of states (18 atoms, 48 k-points, 324-point k-mesh for the density of states, spin-polarised): 3.1 min on 16 vCPUs (Intel Xeon)."]}}